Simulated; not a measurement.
{"fragment": "SiO", "formula": "SiO", "face": "Mo₅Si₃(110)", "about": "Part of a network of reactions for the thermal atomic layer deposition of Mo5Si3 on itself. The slab was cut from the crystal at rev-vdW-DF2's lattice (a = 9.661, c = 4.905 Å), and is 6.8 Å thick, with its lowest 39% of atoms held and Si outermost. In rev-vdW-DF2 it had the lowest surface energy of 18 endings of 3 low-index faces that aren't polar, each in its smallest cell, at chemical potentials midway between those of the film's equilibria with its two neighbouring solids. In rev-vdW-DF2's tests of this slab with Cl, CO and an adatom, a finer k-mesh than the energies' moved an energy of adsorption by up to 0.01 eV (0.7%), a wider cell (where the site was the same) by 0.010 eV (0.5%), and more held layers by 0.11 eV (5.8%), where the percentages are of those energies' mean size.", "method": "Plane-wave PAW DFT. rev-vdW-DF2 made the structures and vibrations, from starts that learned potentials proposed, and r²SCAN+rVV10, optB88-vdW and RPBE are single points on those structures. optB88-vdW is close kin to rev-vdW-DF2, so their agreement shows little, and RPBE has no dispersion, so it binds large fragments too weakly. A star marks what is adsorbed. Each fragment is alone in its cell on a clean face, where a film that grows is crowded and rough. Energies are electronic, with no zero-point energy unless they say so. The slab is Mo30Si24, with its lowest 21 atoms held, in a cell of 1.01 nm² by 22.5 Å, with a dipole correction. Its k-mesh is 2×2 shifted for structures and 3×3 for energies, which are extrapolated from a Gaussian smearing of 0.2 eV. Each energy had a search for lower electronic states. rev-vdW-DF2's also tested for a magnet, and the other methods have spin only where it found one. Free molecules and solids were relaxed in rev-vdW-DF2 too, in cells and meshes of their own, and each method has one cutoff for them and the slab. Atoms count as bonded within 1.22 times the sum of their covalent radii plus 0.1 Å, and hollows of different stacking aren't told apart. Wavenumbers are with the slab held still, so by the reduced mass the stretch of a bond to one of its atoms is too low, by up to about half where that atom is much the lighter.", "search": "The learned potential PET-MAD relaxed 40 starts, which were made by docking it at random sites. It then tried 16 changes to the lowest. Another learned potential relaxed 48 more starts. DFT relaxed 3 of the proposed structures.", "known_errors": ["Against 9 binding energies of H, O and small molecules on Ru, Rh and Ir, derived from measurements, the mean absolute error was 0.33 eV (29% of the mean size) in rev-vdW-DF2, 0.49 (43%) in r²SCAN+rVV10, 0.33 (29%) in optB88-vdW and 0.29 (25%) in RPBE. In rev-vdW-DF2, all of them were too strong. RPBE's error is mostly that of NH₃ and two alkanes, which it binds too weakly or not at all. In rev-vdW-DF2, 7 differences between them of over 0.2 eV (0.61 on average) were 25% off, and 100% had the right sign. So rev-vdW-DF2 missed our pass mark (0.2 eV and 25%, with differences under 50% off and 85% right in sign). Trends between faces are barely tested. No measured case had a halogen, a precursor or a large ligand, or was on Mo or a compound.", "No measured case had B, Si, P, a bare cluster or a C–C scission, and the error in an energy of formation grows with each atom.", "A random 75 early fragments were searched again, about three times as hard and from another seed. In rev-vdW-DF2 that found a state over 0.1 eV lower (3% of a mean formation energy) in 6 of them, by at most 0.8 eV. The larger ones among them had had about 50 to 65 starts on PET-MAD, where later ones have 112."], "adsorption_energy_eV": {"reaction": "SiO(g) → SiO*", "rev-vdW-DF2": -2.32, "r²SCAN+rVV10": -2.62, "optB88-vdW": -2.24, "RPBE": -1.66, "range": "0.96 eV, 43% of their mean size (0.38 eV without RPBE)", "signs": "agree"}, "formation_energy_eV": {"reaction": "H2O(g) + SiH4(g) → SiO* + 3 H2(g)", "rev-vdW-DF2": -1.01, "r²SCAN+rVV10": -0.87, "optB88-vdW": -1.01, "RPBE": -0.3, "range": "0.71 eV, 89% of their mean size (0.14 eV without RPBE)", "signs": "agree"}, "desorption": {"about": "Whole, by detailed balance with an ideal gas, assuming that every collision sticks with no barrier, on 15 sites a nm². It may react sooner. The adsorbate's atoms vibrate harmonically on a rigid slab, with imaginary modes and those under 50 cm⁻¹ raised to that, which understates the entropy of what is loosely bound.", "°C": [200, 300, 400], "rev-vdW-DF2_zero_point_change_on_adsorbing_eV": 0.05, "free_energy_of_adsorption_at_10_Pa_eV": {"rev-vdW-DF2": [-1.07, -0.82, -0.57], "r²SCAN+rVV10": [-1.38, -1.13, -0.88], "optB88-vdW": [-1.0, -0.75, -0.5], "RPBE": [-0.41, -0.16, 0.09]}, "log10_rate_constant_per_s": {"rev-vdW-DF2": [-7.3, -3.2, -0.3], "r²SCAN+rVV10": [-10.6, -5.9, -2.6], "optB88-vdW": [-6.5, -2.5, 0.3], "RPBE": [-0.3, 2.6, 4.7], "range": [10.3, 8.5, 7.3], "range_without_RPBE": [4.1, 3.4, 2.9]}}, "in_rev-vdW-DF2": {"bonded": "O to 2 Mo; Si to 1 Mo and 2 Si", "bonds_to_the_slab_Å": {"O1–Mo(s)": [2.09, 2.14], "Si2–Si(s)": [2.43, 2.6], "Si2–Mo(s)": [2.72]}, "own_bonds_Å": {"O1–Si2": 1.73}, "bader_charge_e": -0.49, "bader_charges_e": {"O1": -1.34, "Si2": 0.85}, "work_function_eV": {"clean": 4.92, "with_it": 4.88}, "d_band_centre_of_the_bonded_atoms_when_clean_eV": -0.32, "largest_move_of_a_slab_atom_Å": 0.32, "wavenumbers_cm-1": "141 211 252 309 417 623", "poses_and_their_eV_above_it_on_the_structures_mesh": [["O to 2 Mo; Si to 1 Mo and 2 Si", 0.0], ["O to 1 Si; Si to 1 Mo and 2 Si", 0.3], ["Si to 2 Mo", 0.63]], "structure_Å": "O1 0.00 0.00 0.66; Si2 -0.50 1.62 1.00; Mo(s) 1.09 0.67 -1.00; Mo(s) -0.84 -1.21 -0.89; Si(s) -2.00 1.66 -0.91; Si(s) 1.44 3.09 0.08"}, "run_times": ["a search for a fragment's poses with the learned potential PET-MAD (56 atoms): 88 s on 16 vCPUs (AMD EPYC).", "relaxations with a learned potential, and not DFT (56 atoms): 6 s on one shared H100.", "rev-vdW-DF2 relaxation of a slab, 4 runs (54 to 56 atoms): 20 to 95 s each on 16 vCPUs (AMD EPYC, Intel Xeon).", "rev-vdW-DF2 single point on a slab, with a search for lower electronic states, 3 runs (54 to 56 atoms): 14 to 944 s each on 16 vCPUs (AMD EPYC, Intel Xeon).", "r²SCAN+rVV10 single point on a slab, with a search for lower electronic states, 2 runs (54 to 56 atoms): 99 to 105 s each on 16 vCPUs (Intel Xeon).", "optB88-vdW single point on a slab, with a search for lower electronic states, 2 runs (54 to 56 atoms): 19 to 27 s each on 16 vCPUs (AMD EPYC).", "RPBE single point on a slab, with a search for lower electronic states, 2 runs (54 to 56 atoms): 16 to 17 s each on 16 vCPUs (AMD EPYC).", "rev-vdW-DF2 force constants of an adsorbate by finite differences in the DFT code (56 atoms): 133 s on 16 vCPUs (AMD EPYC)."]}